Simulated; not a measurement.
{"molecule": "BH2(SMe)", "what": "The cross section and rate for the ionisation of (methanethiolato)borane by electrons, with its polarisability, in the gas", "formula": "CH5BS", "ligands": {"SMe": "methanethiolato"}, "about": "Each species is calculated as one molecule in vacuum, in its lowest form found. Molecules are chosen to fill series, and some have never been made.", "series": ["The ions of MH2(SMe), in the gas", "The ions of B(SMe)X2, in the gas", "The ions of BH2X, in the gas", "The ions of BH₃₋ₙ(SMe)ₙ, in the gas"], "method": {"structure": "The lowest form found of the neutral, a singlet, from starts that the learned potential OrbMol-v2 proposed. It was relaxed in ωB97X-D3(BJ), in PySCF.", "cross_section": "The binary-encounter-Bethe (BEB) model of Kim and Rudd (Phys. Rev. A 50, 3954), a formula with no fitted constant, on the binding and kinetic energies of Hartree–Fock orbitals from PySCF 2.15.1. Those are in def2-TZVP. The level with the largest share (96%) of the orbital that ωB97X-D3(BJ)'s ion lacks is moved to ωB97M-V's vertical ionisation energy, as is any that lies above that, and the others keep Hartree–Fock's energies, which are often too deep. The rates depend strongly on those levels, so they're rougher than the peak. It's the total over all the ions that a collision gives, but leaves out excitation followed by autoionisation. Orbitals of like energies are listed together. Atoms beyond Ne have that basis uncontracted, and SBKJC core potentials, after Huo and Kim (Chem. Phys. Lett. 319, 576). Ionisation from those cores is left out.", "on_G₀W₀'s_levels": "The same sum, on ωB97X-D3(BJ)'s orbitals in that basis, with their binding energies from PySCF's G₀W₀ (density-fitted, by analytic continuation), and with no level moved. Each estimates a band of the photoelectron spectrum, without spin–orbit coupling, though beyond about 20 eV a real band often breaks up into satellites. Levels that DFT puts deeper than 40 eV only keep DFT's energies, and are marked so. A level's make-up is Löwdin's, in the free atoms' orbitals.", "dipole_and_polarisability": "ωB97M-V without its VV10 term, in PySCF, with all electrons in x2c-TZVPPall and diffuse functions. The polarisability is the electronic part alone, from the dipole in small static fields."}, "checks_against_measurements": ["On 13 measured peak cross sections of main-group molecules (etchants, CO2 and halides of Si, Ga, Ge and Sn), BEB on Hartree–Fock's levels is off by a mean of 1.54 Å² (20.6%), and it misses the limits that were set beforehand (20% in values, 50% in their differences, and 85% of those with the right sign). Its mean signed error is -9.8%, and its largest is 3.71 Å². Its differences between related molecules are 38% off, and 10 of the 11 that are clearly not zero have the right sign. On those 13, BEB on G₀W₀'s levels is off by 22.7%, and misses the limits too. On 7 more (alcohols, oxides of nitrogen and C2H2), which are too few to judge, the two are off by 12.5% and 20.6%, or 16.1% and 19.5% with a rough value for SiMe4.", "The rates, and the cross sections away from the peak, aren't checked.", "On 240 measured photoelectron bands up to 20 eV, of 50 small closed-shell molecules with no metal (matched in order), G₀W₀ is off by a mean of 0.24 eV (1.6%) and at most 1.0 eV, which passes the limit of 3% that was set beforehand. On 58 measured first bands of closed shells, many with heavy atoms, G₀W₀ is off by a mean of 0.15 eV (1.3%) and at most 0.5 eV, which passes the limit of 3% that was set beforehand. Radicals' aren't checked.", "On 16 measured polarisabilities (of hydrides, halides, three metallocenes and OsO4), ωB97M-V is off by a mean of 0.31 Å³ (3.6%), which passes the limit of 6% that was set beforehand, as do its trends. It had no case like this one, so this counts as unchecked."], "vertical_ionisation_energy_eV": {"ωB97M-V": 10.13, "PBE0-D3(BJ)": 10.07, "r²SCAN-D4": 10.06, "B2GP-PLYP-D3(BJ)": 10.1, "CCSD(T)": 10.22}, "Hartree–Fock_orbitals_[binding_eV,kinetic_eV,electrons]": [[10.3, 19.2, 2, "moved to the ionisation energy"], [11.6, 22.7, 2], [13.1, 24.4, 2], [14.6, 22.2, 2], [16.2, 24.9, 4], [18.3, 22.8, 2], [24.0, 26.0, 2], [28.5, 22.3, 2], [207.2, 296.7, 2], [306.4, 435.9, 2]], "BEB_cross_section_Å²": {"12 eV": 0.358, "15 eV": 1.34, "20 eV": 3.42, "30 eV": 6.39, "50 eV": 8.63, "70 eV": 8.95, "100 eV": 8.53, "200 eV": 6.53, "500 eV": 3.72, "1000 eV": 2.23}, "its_peak": {"eV": 68, "Å²": 8.95}, "BEB_rate_coefficient_for_Maxwellian_electrons_m³_per_s": {"kT = 2 eV": {"value": 2.1e-16, "with_the_methods'_highest_and_lowest_ionisation_energies": [2.1e-16, 2.2e-16]}, "kT = 3 eV": {"value": 1.8e-15, "with_the_methods'_highest_and_lowest_ionisation_energies": [1.8e-15, 1.9e-15]}, "kT = 5 eV": {"value": 1.2e-14, "with_the_methods'_highest_and_lowest_ionisation_energies": [1.2e-14, 1.2e-14]}, "kT = 10 eV": {"value": 6.4e-14, "with_the_methods'_highest_and_lowest_ionisation_energies": [6.3e-14, 6.4e-14]}}, "on_G₀W₀'s_levels": {"G₀W₀_levels_[binding_eV,kinetic_eV,electrons,make-up]": [[10.2, 19.8, 2, "74% S 3p"], [11.3, 23.1, 2, "59% S 3p"], [12.5, 24.3, 2, "35% H 1s, 32% B 2p"], [13.9, 23.1, 2, "25% H 1s, 24% S 3p"], [15.3, 25.1, 4, "52% C 2p, 34% H 1s"], [17.0, 23.6, 2, "31% H 1s, 26% B 2s"], [21.4, 27.4, 2, "24% S 3s, 24% H 1s"], [24.7, 21.9, 2, "37% S 3s, 28% C 2s"], [186.7, 296.2, 2, "99% B 1s", "DFT's"], [280.4, 435.5, 2, "99% C 1s", "DFT's"]], "BEB_cross_section_Å²": {"12 eV": 0.368, "15 eV": 1.48, "20 eV": 3.83, "30 eV": 7.07, "50 eV": 9.38, "70 eV": 9.67, "100 eV": 9.16, "200 eV": 6.97, "500 eV": 3.96, "1000 eV": 2.37}, "its_peak": {"eV": 66, "Å²": 9.68}, "BEB_rate_coefficient_for_Maxwellian_electrons_m³_per_s": {"kT = 2 eV": 2.3e-16, "kT = 3 eV": 2e-15, "kT = 5 eV": 1.4e-14, "kT = 10 eV": 7e-14}, "agreement": "Its first level, at 10.25 eV, is 1% above ωB97M-V's vertical ionisation energy. Its peak is 8% above that on Hartree–Fock's levels, and its rate at kT = 3 eV is 10% above theirs."}, "in_ωB97M-V": {"dipole_moment_D": 1.67, "mean_polarisability_Å³": 7.57}, "atoms_in_ωB97X-D3(BJ)_Å": "B 0.000 0.000 0.000; H -0.598 0.803 -0.650; H 0.929 0.289 0.689; C -1.872 -1.805 -1.134; S -0.454 -1.693 -0.013; H -2.729 -2.200 -0.587; H -1.629 -2.485 -1.951; H -2.112 -0.821 -1.532", "run_times": ["ωB97X-D3(BJ) relaxations of a neutral species, with its vibrations, and its single points in four functionals and with spin–orbit coupling, and its ions at that structure, its Hartree–Fock orbitals and its dipole in small fields, in PySCF (8 atoms): 186 s on 4 vCPUs (AMD EPYC).", "ωB97X-D3(BJ) single points of a neutral and its cation, with the neutral's Hartree–Fock orbitals and G0W0 levels, in PySCF (8 atoms): 24 s on 4 vCPUs (AMD EPYC)."]}